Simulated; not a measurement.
{"formula": "Cs2AgBiBr6", "space_group": "Fm-3m", "property": "formation and cohesive energy", "units": {"formation energy": "eV per atom", "cohesive energy": "eV per atom"}, "notes": ["These energies are for 0 K, without zero-point motion, and without spin–orbit coupling unless their method names it.", "The starting structure is a calculated one from the Materials Project, with 10 atoms in the primitive cell.", "A method without structure_from relaxed the crystal itself. Its time sums all of its runs on this crystal, with any search of magnetic orders. A method with structure_from starts from that ground state, whose runs its time leaves out, and so does one with relaxed_again_from, which then relaxes the crystal by its own method. Runs on elements and free atoms, which many crystals share, are mostly left out too. Machines differ, so like runs' times can differ severalfold. K-points are counted before symmetry."], "calculated": {"the local density approximation": [{"method": "LDA", "program": "our DFT code", "notes": ["Its PAW files were made for PBE, and in tests two programs' LDA formation energies typically differed by 0.01 eV per atom, and by 0.02 in oxides."], "values": {"formation energy": -1.12}, "vCPU_hours": 0.097, "longest_run": "Our DFT code, LDA relaxation (10 atoms, 3×3×3 k-mesh, 5 steps): 32 s on 4 vCPUs (Intel Xeon)"}], "GGAs": [{"method": "AM05", "program": "VASP 6.6.1", "values": {"formation energy": -1.104}}, {"method": "BLYP", "program": "our DFT code", "values": {"formation energy": -1.177}, "vCPU_hours": 0.16, "longest_run": "Our DFT code, BLYP single point with band energies (10 atoms, 3×3×3 k-mesh, bands at 45 k-points): 42 s on 4 vCPUs (Intel Xeon)"}, {"method": "PBE", "program": "VASP 6.6.1", "values": {"formation energy": -1.145}}, {"method": "PBE", "program": "our DFT code", "values": {"formation energy": -1.146}, "vCPU_hours": 0.05, "longest_run": "Our DFT code, PBE relaxation (10 atoms, 3×3×3 k-mesh, 5 steps): 11 s on 4 vCPUs (AMD EPYC)"}, {"method": "PBEsol", "program": "our DFT code", "values": {"formation energy": -1.124}, "vCPU_hours": 0.11, "longest_run": "Our DFT code, PBEsol relaxation (10 atoms, 3×3×3 k-mesh, 6 steps): 20 s on 4 vCPUs (Intel Xeon)"}, {"method": "PBEsol", "program": "VASP 6.6.1", "values": {"formation energy": -1.124}}, {"method": "revPBE", "program": "our DFT code", "values": {"formation energy": -1.13}, "vCPU_hours": 0.1, "longest_run": "Our DFT code, revPBE relaxation (10 atoms, 3×3×3 k-mesh, 7 steps): 29 s on 4 vCPUs (Intel Xeon)"}, {"method": "RPBE", "program": "our DFT code", "values": {"formation energy": -1.134}, "vCPU_hours": 0.14, "longest_run": "Our DFT code, RPBE relaxation (10 atoms, 5×5×5 k-mesh, 2 steps): 27 s on 4 vCPUs (Intel Xeon)"}], "GGAs with dispersion forces": [{"method": "BEEF-vdW", "program": "VASP 6.6.1", "values": {"formation energy": -1.201}}, {"method": "optB86b-vdW", "program": "VASP 6.6.1", "values": {"formation energy": -1.164}}, {"method": "optB88-vdW", "program": "VASP 6.6.1", "values": {"formation energy": -1.19}}, {"method": "PBE+D3", "program": "our DFT code", "values": {"formation energy": -1.144}, "vCPU_hours": 0.04, "longest_run": "Our DFT code, PBE+D3 relaxation (10 atoms, 3×3×3 k-mesh, 5 steps): 10 s on 4 vCPUs (AMD EPYC)"}, {"method": "rev-vdW-DF2", "program": "VASP 6.6.1", "values": {"formation energy": -1.155}}, {"method": "revPBE+D3", "program": "our DFT code", "values": {"formation energy": -1.134}, "vCPU_hours": 0.13, "longest_run": "Our DFT code, revPBE+D3 relaxation (10 atoms, 3×3×3 k-mesh, 4 steps): 34 s on 4 vCPUs (Intel Xeon)"}, {"method": "rVV10", "program": "VASP 6.6.1", "values": {"formation energy": -1.147}}, {"method": "vdW-DF-cx", "program": "VASP 6.6.1", "values": {"formation energy": -1.152}}, {"method": "vdW-DF2", "program": "VASP 6.6.1", "values": {"formation energy": -1.215}}, {"method": "vdW-DF3-opt2", "program": "VASP 6.6.1", "values": {"formation energy": -1.15}}], "meta-GGAs": [{"method": "LAK", "program": "VASP 6.6.1", "values": {"formation energy": -1.313}}, {"method": "MS2", "program": "VASP 6.6.1", "values": {"formation energy": -1.173}}, {"method": "revTPSS", "program": "VASP 6.6.1", "notes": ["In our tests this functional took one or more elements, which it isn't run on, to energies that seem too low by over 0.1 eV per atom. A compound could do the same."], "values": {"formation energy": -1.173}}, {"method": "r²SCAN", "program": "our DFT code", "values": {"formation energy": -1.31, "cohesive energy": 2.76}, "vCPU_hours": 0.12, "longest_run": "Our DFT code, r²SCAN relaxation (10 atoms, 5×5×5 k-mesh, 2 steps): 23 s on 4 vCPUs (Intel Xeon)"}, {"method": "r²SCAN", "program": "VASP 6.6.1", "values": {"formation energy": -1.311, "cohesive energy": 2.75}}, {"method": "r²SCAN", "program": "ABINIT 10.8.3", "values": {"formation energy": -1.306}}, {"method": "r²SCAN+D3", "program": "our DFT code", "values": {"formation energy": -1.303}, "vCPU_hours": 0.19, "longest_run": "Our DFT code, r²SCAN+D3 relaxation (10 atoms, 5×5×5 k-mesh, 2 steps): 44 s on 4 vCPUs (Intel Xeon)"}, {"method": "r²SCAN+D4", "program": "our DFT code", "values": {"formation energy": -1.295}, "vCPU_hours": 0.16, "longest_run": "Our DFT code, r²SCAN+D4 relaxation (10 atoms, 3×3×3 k-mesh, 5 steps): 36 s on 4 vCPUs (Intel Xeon)"}, {"method": "r²SCAN+rVV10", "program": "our DFT code", "values": {"formation energy": -1.302, "cohesive energy": 2.92}, "vCPU_hours": 0.36, "longest_run": "Our DFT code, r²SCAN+rVV10 single point (10 atoms, 3×3×3 k-mesh, spin-polarised): 66 s on 4 vCPUs (Intel Xeon)"}, {"method": "r²SCAN-L", "program": "VASP 6.6.1", "notes": ["In our tests this functional took one or more elements, which it isn't run on, to energies that seem too low by over 0.1 eV per atom. A compound could do the same."], "values": {"formation energy": -1.265}}, {"method": "SCAN", "program": "VASP 6.6.1", "values": {"formation energy": -1.249}}, {"method": "r²SCAN+rVV10, corrected for spin–orbit coupling", "program": "our DFT code", "structure_from": "r²SCAN+rVV10", "spin_orbit_shift_from": {"formation energy": "r²SCAN+rVV10+SOC in our DFT code"}, "values": {"formation energy": -1.265}, "vCPU_hours": 0.9, "longest_run": "Our DFT code, r²SCAN+rVV10+SOC single point with band energies (10 atoms, 16 k-points, with a search for the band edges over many further k-points): 3.0 min on 16 vCPUs (Intel Xeon)"}, {"method": "r²SCAN, corrected for spin–orbit coupling", "program": "our DFT code", "structure_from": "r²SCAN", "spin_orbit_shift_from": {"formation energy": "r²SCAN+SOC in our DFT code"}, "values": {"formation energy": -1.272}, "vCPU_hours": 0.55, "longest_run": "Our DFT code, r²SCAN+SOC single point with band energies (10 atoms, 16 k-points, with a search for the band edges over many further k-points): 1.9 min on 16 vCPUs (Intel Xeon)"}], "hybrid functionals": [{"method": "B3LYP", "program": "our DFT code", "values": {"formation energy": -1.277}, "vCPU_hours": 2.1, "longest_run": "Our DFT code, B3LYP relaxation (10 atoms, 16 k-points, 5 steps): 4.7 min on 16 vCPUs (Intel Xeon)"}, {"method": "HSE06", "program": "our DFT code", "values": {"formation energy": -1.247}, "vCPU_hours": 0.72, "longest_run": "Our DFT code, HSE06 relaxation (10 atoms, 16 k-points, 5 steps): 56 s on 16 vCPUs (Intel Xeon)"}, {"method": "HSE06", "program": "VASP 6.6.1", "values": {"formation energy": -1.25}}, {"method": "HSE06+D3", "program": "our DFT code", "values": {"formation energy": -1.258}, "vCPU_hours": 0.96, "longest_run": "Our DFT code, HSE06 single point with band energies (10 atoms, 3×3×3 k-mesh, bands at 3 k-points): 73 s on 16 vCPUs (Intel Xeon)"}, {"method": "HSEsol", "program": "our DFT code", "values": {"formation energy": -1.242}, "vCPU_hours": 0.79, "longest_run": "Our DFT code, HSEsol single point with band energies (10 atoms, 3×3×3 k-mesh, bands at 3 k-points): 80 s on 16 vCPUs (Intel Xeon)"}, {"method": "PBE0", "program": "our DFT code", "values": {"formation energy": -1.258}, "vCPU_hours": 0.75, "longest_run": "Our DFT code, PBE0 single point with band energies (10 atoms, 3×3×3 k-mesh, bands at 3 k-points): 87 s on 16 vCPUs (Intel Xeon)"}, {"method": "r²SCAN0", "program": "our DFT code", "values": {"formation energy": -1.359}, "vCPU_hours": 0.59, "longest_run": "Our DFT code, r²SCAN0 relaxation (10 atoms, 16 k-points, 4 steps): 64 s on 16 vCPUs (Intel Xeon)"}, {"method": "r²SCANh", "program": "our DFT code", "values": {"formation energy": -1.333}, "vCPU_hours": 0.52, "longest_run": "Our DFT code, r²SCANh relaxation (10 atoms, 16 k-points, 4 steps): 50 s on 16 vCPUs (AMD EPYC)"}, {"method": "HSE06, corrected for spin–orbit coupling", "program": "our DFT code", "structure_from": "HSE06", "spin_orbit_shift_from": {"formation energy": "r²SCAN+SOC in our DFT code"}, "values": {"formation energy": -1.209}, "vCPU_hours": 1.5, "longest_run": "Our DFT code, HSE06+SOC single point with band energies (10 atoms, 2×2×2 k-mesh, bands at 1 k-point): 4.1 min on 16 vCPUs (Intel Xeon)"}]}, "without_a_value": [{"methods": ["OFR2 in VASP"], "why": "Our set-up doesn't run it."}]}